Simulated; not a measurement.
{"formula": "Zr2Cu3AuAl2", "space_group": "P3m1", "property": "Bader charges", "method": {"name": "r²SCAN, with Bader's analysis of the density", "program": "our DFT code", "known_error": "In our tests on over 100 crystals, our DFT code's and VASP's mean charges of an element differed by 0.01 e in the median, and by about 0.3 e at most, in perchlorates, where our DFT code's match a calculation with all the electrons."}, "notes": ["Sites are numbered by element in the order of the structure's list, and are given only where an element's atoms differ by 0.05 e or more.", "A Bader charge is not an oxidation state: in a salt it's usually smaller, and in an alloy it also counts how the atoms share the space.", "Our own script averages the atoms' charges, and gives any maximum of the density on a bond between two like atoms of a non-metal or metalloid to those atoms.", "Electrons between the atoms, as in an electride, count as an atom's unless the density has a maximum there.", "The values leave out spin–orbit coupling."], "structure": {"cell": {"a": 4.262, "c": 8.183}, "sites": [["Zr", "1a", 0, 0, 0], ["Zr", "1b", "1/3", "2/3", 0.4822], ["Cu", "1a", 0, 0, 0.3307], ["Cu", "1a", 0, 0, 0.6468], ["Cu", "1b", "1/3", "2/3", 0.1572], ["Au", "1b", "1/3", "2/3", 0.8291], ["Al", "1c", "2/3", "1/3", 0.2468], ["Al", "1c", "2/3", "1/3", 0.7149]], "relaxed_in": "r²SCAN", "starting_structure": "a calculated one from the Open Quantum Materials Database"}, "values": {"mean_charges_e": {"Zr": 1.61, "Cu": -1.19, "Au": -2.13, "Al": 1.24}, "charges_of_unlike_sites_e": {"Zr1": 1.68, "Zr2": 1.55, "Cu1": -1.29, "Cu2": -1.08, "Cu3": -1.2, "Al1": 1.01, "Al2": 1.47}, "mean_basin_volumes_Å3": {"Zr": 14.3, "Cu": 17.6, "Au": 26.3, "Al": 10.6}}, "ground_state": {"method": "r²SCAN", "program": "our DFT code", "energy_above_hull_meV_per_atom": 33, "magnetic_order": "none"}, "run_times": {"this_property": ["Our DFT code, r²SCAN single point with Bader charges (8 atoms, 882 k-points): 32 s on 4 vCPUs (AMD EPYC)."]}}